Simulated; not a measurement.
{"formula": "V4WFe", "space_group": "P4/mmm", "property": "optical response and colour of a metal", "method": {"name": "r²SCAN", "program": "dft", "known_error": "In our tests on 21 metals, its reflectance near 633 nm missed the measured one by 4 percentage points in the median, but by 19 to 28 in copper, TiN and AuAl₂, and in an earlier test by 38 in VN."}, "notes": ["The spectrum is that of independent particles, without local fields or spin–orbit coupling. The free electrons' damping isn't calculated, but taken as 0.1 eV. The transitions between bands are smeared by 0.1 eV, and their lifetimes, which would smooth peaks and dips, are left out.", "A reflectance is a flat surface's at normal incidence, and the colour is that of its mirror reflection in daylight. They and ε are means over polarisations. The film is free-standing and has that mean ε, and the sunlight is AM1.5G. The sphere is far smaller than the wavelength, and a value for a range is a mean over photon energy. The dip is the lowest clear local minimum from 390 to 750 nm, and its place is only rough.", "These are the figures of the magnetic order that is given, and can change much with that order. The plasma energy and colour can be far off if the moments are false.", "The lowest plasmon is taken as the first energy at which ε₁ rises through zero with an ε₂ under 2, or under 5 if that zero is sharp. The strongest peak of energy loss can lie far higher. Over 8 eV ε₁ often grazes zero, so the plasmon can be many eV wide, and another zero could have counted. Its energy hasn't been tested against measurement.", "The remaining notes are on the crystal's structure and ground state.", "r²SCAN puts the magnetic metals Cr, Fe and Co too low in energy beside many of their compounds, so one that has been made can seem unstable, most of all where that element is among its competing phases.", "r²SCAN can give a metal moments that are too large, or that the real one lacks, and can choose the wrong order."], "structure": {"cell": {"a": 3.001, "c": 8.952}, "sites": [["V", "2g", 0, 0, 0.34], ["V", "2h", 0.5, 0.5, 0.1731], ["W", "1a", 0, 0, 0], ["Fe", "1d", 0.5, 0.5, 0.5]], "relaxed_in": "r²SCAN", "starting_structure": "a calculated one from the Alexandria database"}, "values": {"unscreened_plasma_energy_of_free_electrons_eV": 4.73, "least_unscreened_plasma_energy_over_polarisations_eV": 3.1, "polarisation_of_plasmon_and_onset": "across c", "lowest_plasmon_eV": 12.83, "interband_onset_eV": null, "reflectance_percent": {"450 nm": 55, "550 nm": 58, "633 nm": 59, "650 nm": 59}, "permittivity_at_633_nm": {"ε1": -0.2, "ε2": 28}, "dip_in_reflectance": {"wavelength_nm": 450, "reflectance_percent": 55}, "interband_ε2": {"0.5 eV": 102, "0.75 eV": 56, "1 eV": 52, "1.25 eV": 43, "1.5 eV": 35, "2 eV": 27, "3 eV": 23, "5 eV": 12}, "plasmonic_quality_−ε1/ε2_at_633_nm": 0.01, "colour_CIELAB": {"L*": 81, "a*": 1, "b*": 3, "C*": 3}, "sunlight_absorbed_by_an_opaque_piece_percent": 36, "daylight_through_a_10_nm_film_percent": 17, "width_of_hyperbolic_range_eV": 0.0, "absorption_of_a_small_sphere_in_water_um2_per_um3": {"400 to 700 nm": 11, "700 to 1350 nm": 3.8}, "mean_interband_ε2_from_800_to_2500_nm": 53}, "ground_state": {"method": "r²SCAN", "program": "dft", "energy_above_hull_meV_per_atom": 5, "magnetic_order": "antiferromagnetic"}, "notes_on_the_results": {"notes": ["The free electrons' plasma energy is 4.73 eV (5.4 across c and 3.1 along c). The plasmon is given for light polarised across c, where the crystal conducts best. That polarisation's ε₁ first rises through zero at 2.66 eV, but with an ε₂ of 22 that is too damped to count as a plasmon. The lowest zero that is sharp, or has little loss, is the plasmon at 12.83 eV.", "For light polarised across c, the ε₂ of the transitions between bands is already over 1 at 0.3 eV, the lowest energy that is looked at, so no onset is given. A clear window, in which it stays under 1 just above the plasmon, is looked for only where the plasmon lies under 5 eV.", "At 633 nm, by axis, ε is −0.55 + 28i across c and 0.52 + 27i along c.", "The absorption of a small sphere of it in water has no strong, clear peak between 0.5 and 5 eV, but rises to 37 μm² per μm³ by 5 eV. The sphere's plasmon needs ε₁ near −3.5 and a small ε₂.", "From 1.87 eV to 2.65 eV, ε₁ is negative for one polarisation and positive for another. But to count as hyperbolic it has to be larger in size than ε₂ in both, and no such range is 0.05 eV wide. Within that stretch it comes nearest at 2.30 eV, where ε is −2.0 + 24i across c and 1.8 + 23i along c."]}, "run_times": {"this_property": ["r²SCAN single point with independent-particle optics (12 atoms, 576 k-points, 288-point k-mesh for the optics, 196 bands, k·p interpolation between the k-points, spin-polarised): 1.9 min on 16 vCPUs (AMD EPYC)."]}}